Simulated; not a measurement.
{"material": "amorphous SiO₂/largely crystalline HfO₂ with an oxide layer of 75% Ca and 25% Mg", "family": "dipole layers between amorphous silica and largely crystalline hafnia", "design": {"dopant": "Ca", "codopant": "Mg", "share": 25}, "added_cations_1e14_per_cm2": {"Ca": 5.44, "Mg": 1.81}, "method": "Learned potentials made this structure. NEP89 quenched the two films, and PET-MAD relaxed them, and then, with every mass set to 25 u, melted the middle of the stack at 5000 K, held it at 3200 K for 4.5 ps, cooled it to 1400 K in 9 ps and then to 100 K, and relaxed it. r²SCAN at 500 eV (PAW, Γ point, dipole correction) then relaxed it for up to 12 steps, towards 0.12 eV/Å. Atoms tagged 0 stayed where the potentials put them, and those tagged 2 moved as one body. The undoped stacks' and crystalline oxides' values were calculated beforehand in the DFT code, with the same PAW files. A threshold shift is the vacuum step of a blank, which is the same stack with a layer of HfO₂, less this stack's.", "check_against_measurements": "This method missed its check: for six elements, differences between mean shifts were 0.32 V off, where 0.25 was allowed and predicting no change gives 0.44. That supports a large change's direction, and not its size. The other quantities are unchecked. No measured shift was compared for Ca.", "limits": "There is no silicon channel, gate metal or fixed charge, and the layer was put at the interface by hand. The potentials have no explicit long-range electrostatics. PET-MAD's energies favour large dipoles more than r²SCAN's do, so it probably exaggerates differences between layers. The slab's free faces can set its gap. The melt's height is fixed by an assumed volume for each oxide, which the added thickness mostly repeats.", "note": "This is one small glass. Its step scatters from glass to glass by 0.6 to 1.2 V, depending on the layer, so only the mean of many is a prediction. A state's shares are as the DFT code divides it among the atoms, and another division would give other shares.", "zero_of_the_shifts": "The blank only adds HfO₂ to HfO₂, which should shift nothing, yet its vacuum step lies 0.26 ± 0.05 V from that of the stack with no layer, for an unknown cause. So the zero of these shifts is unsure by about that much, and those from the blank were mostly more negative than the measured ones.", "threshold_shift_of_all_cells_V": {"mean": -0.756, "standard_error": 0.079, "cells": 127, "mean_from_the_stack_with_no_layer": -0.495}, "r2SCAN": {"vacuum_step_hafnia_less_silica_eV": 0.507, "slab_gap_eV": 3.573, "highest_filled_state_shares": {"Si": 0.0, "O": 0.95, "Hf": 0.05, "Mg": 0.0, "Ca": 0.0}, "lowest_empty_state_shares": {"Si": 0.15, "O": 0.65, "Hf": 0.07, "Mg": 0.03, "Ca": 0.1}, "threshold_shift_V": -1.468, "largest_force_left_eV_per_angstrom": 0.06, "dopants": {"Ca": {"effective_coordination_number": 4.67, "oxygen_bond_angstrom": 2.355, "share_of_its_oxygens_on_Si": 0.43, "share_of_its_oxygens_on_Hf": 0.79}, "Mg": {"effective_coordination_number": 4.07, "oxygen_bond_angstrom": 1.986, "share_of_its_oxygens_on_Si": 0.33, "share_of_its_oxygens_on_Hf": 0.67}}, "Si_O_Si_bridges": 43, "oxygens_on_one_Si": 10, "O_O_bonds": 0}, "structure_from_the_learned_potentials": {"cell_angstrom": [10.5, 10.5, 28.0], "elements": "Si O Si O O Si Si O Si O O O O Si O Si O O O O Si O Si O O Si Si Si O O O O Si O O Si O O O Si O O O Si O Si O O O O O O O Si Si O O O O O O O Si Si Si O Si O O Si O O Hf Hf Hf Hf Hf O O O Hf Hf O Hf Hf O O O O O O Hf O O O O O O Hf Hf O Hf O O O O O O Hf O O O Hf O Hf O Hf Hf O O O O O Hf O Hf O O O O O Hf Hf O Hf Hf O O O O O O O O Mg Ca O Ca O O O O O Mg Ca Ca Ca O O Ca", "tags": "1111001010010000000001011110000101010010101000101011001100011111111100112221222221112211211212121111121211121212221211212212121212211221211121221111111111111111", "positions_angstrom": [[7.024, 4.767, 8.873], [3.683, 4.431, 11.377], [1.298, 1.754, 10.923], [3.718, 0.338, 14.237], [0.617, 8.298, 5.542], [5.634, 7.336, 8.223], [5.203, 3.966, 11.194], [6.863, 6.361, 8.672], [9.574, 8.648, 11.397], [8.092, 10.269, 7.618], [0.619, 5.64, 5.678], [4.888, 7.931, 9.545], [3.835, 1.949, 5.052], [0.667, 4.243, 6.508], [4.625, 6.351, 7.397], [8.202, 0.136, 6.024], [4.425, 3.103, 7.293], [7.179, 9.641, 5.212], [0.771, 4.534, 8.106], [8.822, 2.155, 8.252], [4.677, 1.736, 8.132], [5.726, 4.136, 9.653], [8.435, 2.931, 6.886], [2.486, 9.169, 9.693], [5.211, 2.308, 11.613], [2.111, 4.756, 11.406], [4.129, 1.237, 10.966], [1.352, 7.004, 6.138], [7.817, 1.752, 5.901], [5.42, 7.312, 5.05], [9.778, 3.491, 6.186], [10.35, 9.241, 10.08], [3.579, 0.453, 5.695], [10.475, 1.296, 11.739], [2.006, 3.444, 6.075], [3.874, 8.792, 10.516], [9.753, 10.49, 5.543], [1.272, 7.04, 7.771], [3.678, 8.094, 11.94], [5.799, 8.831, 5.617], [4.659, 10.237, 10.818], [2.869, 7.014, 5.589], [2.662, 1.28, 11.697], [7.788, 0.97, 8.667], [6.238, 1.427, 8.456], [0.658, 9.84, 6.04], [8.16, 4.725, 10.033], [2.009, 0.063, 5.485], [10.054, 6.352, 9.594], [0.725, 9.852, 7.649], [8.117, 0.728, 10.204], [8.273, 2.078, 12.487], [3.978, 0.544, 7.273], [3.627, 3.347, 5.898], [8.997, 5.927, 10.733], [1.198, 0.987, 9.518], [5.976, 8.555, 7.21], [4.214, 4.76, 5.299], [7.401, 4.099, 7.409], [9.502, 5.314, 12.146], [8.447, 7.45, 11.114], [3.865, 1.895, 9.514], [9.195, 3.904, 16.154], [0.928, 5.933, 8.904], [8.86, 0.881, 11.637], [6.095, 4.587, 12.369], [1.089, 9.872, 9.217], [9.888, 4.929, 14.985], [4.566, 9.791, 5.134], [4.319, 6.324, 5.794], [8.784, 9.855, 12.159], [1.942, 5.78, 10.157], [6.943, 4.371, 21.418], [9.53, 2.618, 22.516], [4.28, 9.62, 22.509], [2.284, 5.5, 14.92], [9.533, 9.617, 22.514], [8.384, 0.871, 22.942], [5.534, 6.119, 20.933], [2.812, 6.12, 21.129], [1.696, 4.371, 21.42], [5.961, 6.117, 18.645], [4.039, 6.354, 14.843], [0.66, 2.565, 18.659], [9.53, 6.116, 22.516], [5.574, 4.374, 22.893], [4.326, 7.432, 18.356], [1.947, 5.987, 16.871], [0.324, 7.873, 22.882], [4.44, 4.861, 18.081], [6.824, 0.774, 19.273], [1.697, 7.871, 21.413], [6.213, 1.925, 14.645], [8.382, 4.371, 22.944], [6.886, 7.874, 19.274], [0.323, 4.366, 22.89], [5.45, 8.704, 14.603], [9.574, 1.511, 18.063], [4.586, 7.83, 16.248], [2.641, 1.673, 15.403], [9.358, 7.344, 17.106], [6.946, 7.866, 21.414], [6.062, 9.395, 16.856], [2.81, 2.623, 21.133], [4.361, 1.53, 16.466], [2.904, 3.59, 14.922], [9.597, 2.498, 15.4], [0.285, 2.613, 20.934], [5.799, 9.689, 18.87], [8.064, 6.117, 21.122], [6.374, 6.712, 16.738], [5.531, 2.629, 20.933], [6.947, 0.871, 21.414], [2.809, 9.621, 21.121], [2.19, 9.626, 18.481], [5.573, 0.872, 22.881], [10.113, 0.638, 16.269], [5.402, 0.288, 15.266], [8.384, 7.864, 22.942], [1.649, 4.376, 19.287], [8.059, 2.622, 21.128], [3.133, 7.874, 22.94], [9.895, 4.122, 17.642], [4.28, 2.622, 22.519], [1.751, 7.731, 19.172], [1.694, 0.87, 21.415], [4.008, 10.28, 18.59], [3.133, 0.869, 22.94], [0.14, 8.06, 12.447], [0.282, 9.622, 20.929], [5.574, 7.871, 22.885], [7.867, 8.143, 16.131], [9.899, 6.599, 13.733], [3.133, 4.374, 22.95], [4.282, 6.121, 22.518], [2.801, 5.929, 18.646], [5.532, 9.616, 20.926], [1.039, 0.568, 14.722], [7.596, 3.91, 16.405], [7.237, 4.698, 19.264], [0.289, 6.116, 20.936], [0.605, 9.667, 17.236], [0.324, 0.866, 22.888], [8.056, 9.618, 21.132], [6.626, 2.758, 13.047], [5.445, 7.097, 13.061], [8.211, 7.348, 14.329], [7.709, 2.638, 18.515], [1.453, 2.006, 16.954], [1.038, 7.218, 14.746], [1.592, 0.884, 19.335], [8.57, 9.975, 15.805], [2.87, 8.781, 16.475], [0.798, 7.765, 16.669], [2.133, 9.206, 13.766], [10.099, 3.231, 13.278], [5.345, 3.618, 16.109], [1.249, 3.379, 11.048], [1.643, 5.208, 12.894], [9.4, 6.013, 18.981]]}, "structure_after_r2SCAN": {"cell_angstrom": [10.5, 10.5, 28.0], "elements": "Si O Si O O Si Si O Si O O O O Si O Si O O O O Si O Si O O Si Si Si O O O O Si O O Si O O O Si O O O Si O Si O O O O O O O Si Si O O O O O O O Si Si Si O Si O O Si O O Hf Hf Hf Hf Hf O O O Hf Hf O Hf Hf O O O O O O Hf O O O O O O Hf Hf O Hf O O O O O O Hf O O O Hf O Hf O Hf Hf O O O O O Hf O Hf O O O O O Hf Hf O Hf Hf O O O O O O O O Mg Ca O Ca O O O O O Mg Ca Ca Ca O O Ca", "tags": "1111001010010000000001011110000101010010101000101011001100011111111100112221222221112211211212121111121211121212221211212212121212211221211121221111111111111111", "positions_angstrom": [[7.049, 4.769, 8.871], [3.759, 4.38, 11.335], [1.362, 1.714, 10.866], [4.02, 0.229, 13.955], [0.617, 8.298, 5.542], [5.634, 7.336, 8.223], [5.27, 3.897, 11.17], [6.863, 6.361, 8.672], [9.63, 8.584, 11.404], [8.092, 10.269, 7.618], [0.619, 5.64, 5.678], [4.91, 7.916, 9.537], [3.835, 1.949, 5.052], [0.667, 4.243, 6.508], [4.625, 6.351, 7.397], [8.202, 0.136, 6.024], [4.425, 3.103, 7.293], [7.179, 9.641, 5.212], [0.771, 4.534, 8.106], [8.822, 2.155, 8.252], [4.677, 1.736, 8.132], [5.764, 4.1, 9.626], [8.435, 2.931, 6.886], [2.493, 9.103, 9.676], [5.279, 2.25, 11.594], [2.187, 4.696, 11.331], [4.166, 1.2, 10.975], [1.352, 7.004, 6.138], [7.817, 1.752, 5.901], [5.42, 7.312, 5.05], [9.778, 3.491, 6.186], [10.359, 9.215, 10.064], [3.579, 0.453, 5.695], [10.537, 1.237, 11.653], [2.006, 3.444, 6.075], [3.88, 8.751, 10.504], [9.753, 10.49, 5.543], [1.272, 7.04, 7.771], [3.731, 8.002, 11.897], [5.799, 8.831, 5.617], [4.663, 10.195, 10.784], [2.869, 7.014, 5.589], [2.701, 1.273, 11.691], [7.788, 0.97, 8.667], [6.238, 1.427, 8.456], [0.658, 9.84, 6.04], [8.202, 4.721, 9.998], [2.009, 0.063, 5.485], [10.101, 6.351, 9.6], [0.725, 9.852, 7.649], [8.135, 0.661, 10.182], [8.367, 2.069, 12.389], [3.978, 0.544, 7.273], [3.627, 3.347, 5.898], [9.052, 5.893, 10.733], [1.279, 0.941, 9.469], [5.976, 8.555, 7.21], [4.214, 4.76, 5.299], [7.401, 4.099, 7.409], [9.602, 5.229, 12.09], [8.47, 7.404, 11.113], [3.892, 1.881, 9.525], [9.488, 3.684, 16.037], [0.961, 5.927, 8.904], [8.925, 0.825, 11.594], [6.193, 4.524, 12.311], [1.104, 9.828, 9.215], [10.107, 4.752, 14.888], [4.566, 9.791, 5.134], [4.319, 6.324, 5.794], [8.855, 9.809, 12.152], [2.023, 5.75, 10.106], [7.387, 4.144, 21.214], [9.974, 2.391, 22.312], [4.724, 9.393, 22.305], [2.613, 5.342, 14.778], [9.976, 9.39, 22.31], [8.827, 0.644, 22.738], [5.978, 5.892, 20.729], [3.256, 5.893, 20.924], [2.14, 4.144, 21.216], [6.379, 5.892, 18.46], [4.36, 6.168, 14.646], [1.068, 2.348, 18.492], [9.973, 5.889, 22.311], [6.018, 4.146, 22.688], [4.741, 7.213, 18.191], [2.35, 5.785, 16.716], [0.767, 7.646, 22.678], [4.835, 4.647, 17.912], [7.256, 0.528, 19.062], [2.14, 7.644, 21.208], [6.504, 1.711, 14.564], [8.826, 4.144, 22.74], [7.338, 7.644, 19.043], [0.767, 4.139, 22.686], [5.626, 8.543, 14.376], [9.985, 1.28, 17.944], [4.972, 7.599, 16.066], [2.908, 1.52, 15.142], [9.775, 7.104, 16.999], [7.389, 7.638, 21.21], [6.419, 9.161, 16.634], [3.253, 2.396, 20.928], [4.562, 1.291, 16.276], [3.195, 3.439, 14.675], [9.907, 2.297, 15.262], [0.729, 2.386, 20.73], [6.222, 9.457, 18.677], [8.508, 5.89, 20.918], [6.744, 6.487, 16.54], [5.974, 2.402, 20.729], [7.39, 0.644, 21.21], [3.253, 9.394, 20.917], [2.63, 9.436, 18.301], [6.016, 0.645, 22.677], [10.485, 0.431, 16.144], [5.628, 0.079, 15.096], [8.827, 7.636, 22.738], [2.065, 4.158, 19.082], [8.503, 2.395, 20.923], [3.577, 7.647, 22.735], [10.224, 3.884, 17.502], [4.724, 2.395, 22.314], [2.17, 7.523, 18.96], [2.138, 0.643, 21.21], [4.45, 10.079, 18.398], [3.577, 0.642, 22.736], [0.245, 7.951, 12.36], [0.726, 9.395, 20.724], [6.018, 7.644, 22.681], [8.268, 7.939, 16.098], [10.199, 6.443, 13.681], [3.576, 4.147, 22.745], [4.725, 5.894, 22.314], [3.208, 5.723, 18.496], [5.976, 9.389, 20.722], [1.339, 0.368, 14.537], [7.892, 3.664, 16.297], [7.645, 4.477, 19.08], [0.733, 5.889, 20.731], [1.029, 9.477, 17.072], [0.767, 0.638, 22.684], [8.5, 9.391, 20.928], [6.735, 2.701, 13.017], [5.65, 6.98, 12.859], [8.536, 7.221, 14.273], [8.135, 2.408, 18.392], [1.794, 1.836, 16.741], [1.364, 7.056, 14.647], [2.044, 0.69, 19.127], [8.964, 9.752, 15.732], [3.29, 8.615, 16.287], [1.182, 7.557, 16.595], [2.468, 9.004, 13.751], [10.231, 3.132, 13.183], [5.635, 3.334, 16.108], [1.322, 3.338, 10.936], [1.712, 5.119, 12.816], [9.805, 5.756, 18.829]]}, "run_times": ["melt and quench of 2 cells with the learned potential PET-MAD, 64 runs (160 atoms): 1,933 to 5,438 s each on 4 vCPUs (AMD EPYC, Intel Xeon).", "r²SCAN relaxation, 127 runs (160 atoms): 93 to 488 s each on 16 vCPUs (AMD EPYC, Intel Xeon).", "HSE06 single point, 4 runs (160 atoms): 426 to 916 s each on 16 vCPUs (AMD EPYC, Intel Xeon)."]}